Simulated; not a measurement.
{"formula": "Ir2Pt", "space_group": "I4/mmm", "property": "band gap", "method": {"name": "HSE06, without phonons or spin–orbit coupling", "program": "dft", "known_error": "In our tests HSE06 closed several narrow gaps, of up to 0.3 eV, and an optical one of 0.75 eV. A zero can also be false where the real crystal has a lower symmetry."}, "structure": {"cell": {"a": 2.737, "c": 11.692}, "sites": [["Ir", "4e", 0, 0, 0.3276], ["Pt", "2a", 0, 0, 0]], "relaxed_in": "r²SCAN", "starting_structure": "a calculated one from the Alexandria database"}, "values": {"band_gap_eV": 0.0, "band_gap_with_spin_orbit_eV": null}, "ground_state": {"method": "r²SCAN", "program": "dft", "energy_above_hull_meV_per_atom": 51, "band_gap_eV": 0.0, "band_gap_with_spin_orbit_eV": 0.0, "magnetic_order": "none"}, "notes_on_the_results": {"notes": ["HSE06 with spin–orbit coupling wasn't run, since so plain a metal would have no gap with it either."]}, "run_times": {"this_property": ["HSE06 single point with band energies (3 atoms, 512 k-points, bands at 7 k-points): 17 s on 16 vCPUs (Intel Xeon)."]}}